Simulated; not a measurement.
{"formula": "BaV2O6·H2O", "space_group": "P2_12_12_1", "property": "the elastic constants, and the bulk, shear and Young's moduli", "method": {"name": "small strains, starting from the crystal as relaxed in revPBE", "program": "our DFT code", "run_in": "revPBE", "as_run": ["Our DFT code strained the relaxed crystal, in revPBE."], "by_quantity": ["bulk modulus: revPBE, Hill's mean"], "in_general": "The cell is strained slightly along each independent direction, its atoms are relaxed, and the elastic constants are read from the stresses, in the ground state's own method and magnetic order. The moduli are Hill's means for a dense polycrystal at 0 K. They say how a perfect crystal gives at first, and nothing of when it yields or breaks. Our DFT code, VASP or ABINIT gives the forces and stresses, and our own scripts fit the constants to them. Outside our DFT code they also relax the atoms, and they correct VASP's stress for its cutoff."}, "notes": ["Our DFT code strained the relaxed crystal, in revPBE."], "structure": {"cell": {"a": 7.576, "b": 9.2, "c": 10.887}, "sites": [["Ba", "4a", 0.2065, 0.1286, 0.4752], ["V", "4a", 0.0179, 0.7863, 0.6699], ["V", "4a", 0.1917, 0.5155, 0.4808], ["O", "4a", -0.0191, 0.2573, 0.6789], ["O", "4a", 0.0605, 0.6174, 0.5884], ["O", "4a", 0.0528, 0.403, 0.4061], ["O", "4a", 0.1006, 0.8939, 0.3318], ["O", "4a", 0.1644, 0.5933, 0.0493], ["O", "4a", 0.1972, 0.3606, 0.8775], ["O", "4a", 0.1746, 0.9037, 0.6374], ["H", "4a", 0.0403, 0.9003, 0.2521], ["H", "4a", 0.1526, 0.7967, 0.3361]], "relaxed_in": "revPBE", "starting_structure": "one from the Crystallography Open Database (Avtamonova et al., Izvestiya Akademii Nauk SSSR, Neorganicheskie Materialy, 1988), to which we added H by geometry"}, "values": {"bulk_modulus_in_GPa": 16, "shear_modulus_in_GPa": 12, "Young's_modulus_in_GPa": 29}, "notes_on_the_results": {"notes": ["Elastic constants in GPa (atoms relaxed under strains of about 1%, x along a and y in the plane of a and b): C₁₁ = 39.9, C₁₂ = 10.9, C₁₃ = 7.6, C₂₂ = 50.0, C₂₃ = 8.5, C₃₃ = 15.9, C₄₄ = 8.1, C₅₅ = 13.6, C₆₆ = 18.5.", "A polycrystal, by Hill's mean: bulk modulus 15.7 GPa, shear modulus 12.2 GPa, Young's modulus 29.0 GPa, Poisson's ratio 0.19."]}, "run_times": {"this_calculation": ["Our DFT code, revPBE relaxation in a fixed cell for the elastic constants, 7 runs (48 atoms, 24 k-points): from 27 s (4 steps) to 2.0 min (7 steps) on 16 vCPUs, summing to 8.7 min."]}}